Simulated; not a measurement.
{"material": "Cd(0001) on Nb₂C(0001) (anti-CdI₂ structure)", "family": "metal films on conducting carbides and nitrides", "design": {"metal": "Cd(0001)", "substrate": "Nb2C(0001)"}, "interface": "Cd(0001) on Nb₂C(0001) (anti-CdI₂ structure)", "metal_structure": "hcp", "model": "A clean film on a clean face, at 0 K. It is strained to a common cell with at least six of its atoms to a layer, and never to a smaller one or a multiple of that, even where the two lattices match, so it usually meets the face at many different sites. The work of adhesion is the work to part them, or twice the metal's surface energy if that is less. The contact angle follows from it by the Young–Dupré equation.", "method": "r²SCAN+rVV10 with PAW at 450 eV, in the DFT code. The learned potential PET-MAD searched for the face's reconstruction and the film's placing, and DFT relaxed the lowest that it found, with the ceramic's lower half held and the film's outer layers rigid. There is no dipole correction. Each material's crystal and surface energy, and an insulator's band edges, were calculated once beforehand, and aren't among this design's timed runs.", "check_against_measurements": {"summary": "The work of adhesion was compared with published wetting, mostly read at second hand (Samsonov 1980, Xiao 1996, Nicholas 1998, Frage 2002, and others). Nearly all is of liquid drops, whose works were divided by 0.78, the median ratio of the liquids' measured tensions to the calculated surface energies. Only six pairs on these crystals were scored, too few for a verdict. Changes between Ag, Cu, Co and Ni on TiN were 0.89 J/m² off, against 1.68 for predicting none. The one change of substrate was 2.7 J/m² off, against a single doubtful angle for Co on ZrN, so the least change is supported only for a change of metal. On TiN and TiC, Ag, Cu, Co and Sn came out 0.5 to 1.2 J/m² too high. Pairs that reacted in the laboratory or were disputed were left out, though some are allowed here, such as Co on TiC. The angle was not scored, and the height is unchecked. Those six are all on the rock salt structure. Two that were found later, Cu on Mo₂C and Ag on Ti₂SnC, were missed by 0.1 and 0.2 J/m². The second was calculated to wet fully, so its value is just twice silver's surface energy. The other structures are unchecked, as are films of Sb, Bi and compounds.", "properties": {"work of adhesion": {"bar": "missed, with an error in a change of 1.30 J/m² where at most 0.45 was allowed, on 4 independent changes where 8 were needed", "least_change_taken_as_resolved": "1.5 J/m²"}}}, "work_of_adhesion_J_per_m2": 0.92, "work_to_part_J_per_m2": 2.9, "work_to_part_before_sides_relax_J_per_m2": 3.17, "work_to_part_by_PET_MAD_J_per_m2": 2.58, "given_back_as_sides_relax_J_per_m2": {"film": 0.24, "ceramic": 0.02}, "contact_angle_degrees": 0, "metal_surface_energy_J_per_m2": 0.46, "ceramic_surface_energy_mean_of_both_faces_J_per_m2": 2.88, "first_layer_above_highest_ceramic_atom_angstrom": 2.48, "first_layer_to_nearest_ceramic_atom": {"Cd–Nb": {"least_angstrom": 2.82, "mean_angstrom": 2.9, "film_atoms": 13, "film_atoms_near_the_least": 13, "near_means_within_angstrom": 0.35}, "Cd–C": {"least_angstrom": 3.71, "mean_angstrom": 3.95, "film_atoms": 13, "film_atoms_near_the_least": 12, "near_means_within_angstrom": 0.35}}, "in_the_top_angstrom_of_a_cell_of_the_bare_face": "1 Nb", "area_angstrom2": 101.6, "film_principal_strains": [0.0119, 0.0119], "angle_as_laid_between_film_shortest_in_plane_bond_and_face_shortest_repeat_degrees": 16.1, "k_mesh": [3, 3, 1], "crystals": ["Nb₂C is indexed in P-3m1, with a = 3.127 Å, c = 4.972 Å, as DFT relaxed it. It started from the Materials Project's entry mp-2318, which PET-MAD relaxed first."], "structure_relaxed_by_PET_MAD": {"cell_angstrom": [[-9.381, -5.416, 0.0], [0.0, -10.832, 0.0], [0.0, 0.0, 29.071]], "elements": ["Nb", "Nb", "Nb", "Nb", "Nb", "Nb", "Nb", "Nb", "Nb", "Nb", "Nb", "Nb", "C", "C", "C", "C", "C", "C", "C", "C", "C", "C", "C", "C", "Nb", "Nb", "Nb", "Nb", "Nb", "Nb", "Nb", "Nb", "Nb", "Nb", "Nb", "Nb", "Nb", "Nb", "Nb", "Nb", "Nb", "Nb", "Nb", "Nb", "Nb", "Nb", "Nb", "Nb", "C", "C", "C", "C", "C", "C", "C", "C", "C", "C", "C", "C", "Nb", "Nb", "Nb", "Nb", "Nb", "Nb", "Nb", "Nb", "Nb", "Nb", "Nb", "Nb", "Cd", "Cd", "Cd", "Cd", "Cd", "Cd", "Cd", "Cd", "Cd", "Cd", "Cd", "Cd", "Cd", "Cd", "Cd", "Cd", "Cd", "Cd", "Cd", "Cd", "Cd", "Cd", "Cd", "Cd", "Cd", "Cd", "Cd", "Cd", "Cd", "Cd", "Cd", "Cd", "Cd", "Cd", "Cd", "Cd", "Cd", "Cd", "Cd", "Cd", "Cd", "Cd", "Cd", "Cd", "Cd", "Cd", "Cd", "Cd", "Cd", "Cd", "Cd", "Cd"], "positions_angstrom": [[-6.254, -12.637, 5.5], [-4.69, -9.929, 5.5], [-6.254, -7.221, 5.5], [-1.564, -9.929, 5.5], [-3.127, -7.221, 5.5], [-4.69, -4.513, 5.5], [-0.0, -7.221, 5.5], [-1.564, -4.513, 5.5], [-3.127, -12.637, 5.5], [-7.817, -9.929, 5.5], [-0.0, -1.805, 5.5], [-7.817, -15.345, 5.5], [-7.817, -13.54, 6.696], [-6.254, -10.832, 6.696], [-7.817, -8.124, 6.696], [-3.127, -10.832, 6.696], [-4.69, -8.124, 6.696], [-6.254, -5.416, 6.696], [-1.563, -8.124, 6.696], [-3.127, -5.416, 6.696], [-4.69, -13.54, 6.696], [-9.381, -10.832, 6.696], [-1.563, -2.708, 6.696], [-9.381, -16.248, 6.696], [-7.817, -11.735, 7.938], [-6.254, -9.027, 7.938], [-7.817, -6.319, 7.938], [-3.127, -9.027, 7.938], [-4.69, -6.319, 7.938], [-6.254, -3.611, 7.938], [-1.564, -6.319, 7.938], [-3.127, -3.611, 7.938], [-4.69, -11.735, 7.938], [0.0, -3.611, 7.938], [-1.564, -0.903, 7.938], [0.0, -9.027, 7.938], [-6.257, -12.622, 10.478], [-4.686, -9.908, 10.479], [-6.252, -7.214, 10.481], [-1.558, -9.897, 10.471], [-3.116, -7.192, 10.497], [-4.686, -4.509, 10.492], [0.013, -7.193, 10.484], [-1.575, -4.49, 10.493], [-3.137, -1.78, 10.477], [-7.818, -9.905, 10.481], [-0.011, -1.784, 10.47], [-7.81, -4.502, 10.472], [-7.803, -13.512, 11.718], [-6.252, -10.808, 11.688], [-7.816, -8.118, 11.716], [-3.141, -10.807, 11.713], [-4.686, -8.136, 11.711], [-6.238, -5.44, 11.725], [-1.539, -8.075, 11.728], [-3.125, -5.402, 11.761], [-4.718, -2.681, 11.708], [-9.351, -10.793, 11.717], [-1.604, -2.684, 11.721], [-9.384, -5.395, 11.701], [-7.784, -11.694, 12.984], [-6.249, -9.026, 12.983], [-7.837, -6.318, 12.937], [-3.071, -8.999, 12.938], [-4.674, -6.38, 12.979], [-6.267, -3.654, 12.934], [-1.498, -6.25, 12.969], [-3.199, -3.576, 12.968], [-4.718, -11.718, 12.962], [-9.423, -8.961, 12.934], [-1.577, -0.861, 12.939], [-9.353, -14.424, 12.939], [-9.546, -17.935, 15.399], [-11.362, -20.292, 15.49], [-11.861, -23.117, 15.55], [-10.83, -26.003, 15.392], [-14.108, -21.285, 15.489], [-13.669, -25.106, 15.515], [-12.534, -28.358, 15.42], [-16.037, -23.612, 15.427], [-15.515, -26.992, 15.474], [-15.134, -29.601, 15.492], [-18.06, -26.215, 15.488], [-18.352, -29.063, 15.425], [-17.185, -20.892, 15.394], [-11.04, -27.479, 18.022], [-13.203, -18.698, 18.074], [-12.491, -21.539, 18.15], [-11.829, -24.566, 18.145], [-15.432, -20.629, 18.109], [-14.623, -23.562, 18.074], [-13.926, -26.648, 18.119], [-17.5, -22.755, 18.031], [-16.733, -25.662, 18.111], [-16.201, -28.589, 18.114], [-10.225, -19.487, 18.129], [-9.679, -22.39, 18.056], [-18.347, -30.715, 18.028], [-9.849, -17.796, 20.785], [-12.013, -19.879, 20.785], [-11.292, -22.796, 20.785], [-10.57, -25.712, 20.785], [-14.178, -21.962, 20.785], [-13.457, -24.879, 20.785], [-12.735, -27.795, 20.785], [-16.343, -24.046, 20.785], [-15.621, -26.962, 20.785], [-14.9, -29.878, 20.785], [-18.508, -26.129, 20.785], [-17.786, -29.045, 20.785], [-17.065, -21.129, 20.785], [-11.051, -27.378, 23.571], [-13.216, -18.63, 23.571], [-12.494, -21.546, 23.571], [-11.773, -24.462, 23.571], [-15.381, -20.713, 23.571], [-14.659, -23.629, 23.571], [-13.938, -26.545, 23.571], [-17.546, -22.796, 23.571], [-16.824, -25.712, 23.571], [-16.102, -28.628, 23.571], [-10.33, -19.463, 23.571], [-9.608, -22.379, 23.571], [-18.267, -30.711, 23.571]]}, "structure_relaxed_by_DFT": {"cell_angstrom": [[-9.381, -5.416, 0.0], [0.0, -10.832, 0.0], [0.0, 0.0, 29.071]], "elements": ["Nb", "Nb", "Nb", "Nb", "Nb", "Nb", "Nb", "Nb", "Nb", "Nb", "Nb", "Nb", "C", "C", "C", "C", "C", "C", "C", "C", "C", "C", "C", "C", "Nb", "Nb", "Nb", "Nb", "Nb", "Nb", "Nb", "Nb", "Nb", "Nb", "Nb", "Nb", "Nb", "Nb", "Nb", "Nb", "Nb", "Nb", "Nb", "Nb", "Nb", "Nb", "Nb", "Nb", "C", "C", "C", "C", "C", "C", "C", "C", "C", "C", "C", "C", "Nb", "Nb", "Nb", "Nb", "Nb", "Nb", "Nb", "Nb", "Nb", "Nb", "Nb", "Nb", "Cd", "Cd", "Cd", "Cd", "Cd", "Cd", "Cd", "Cd", "Cd", "Cd", "Cd", "Cd", "Cd", "Cd", "Cd", "Cd", "Cd", "Cd", "Cd", "Cd", "Cd", "Cd", "Cd", "Cd", "Cd", "Cd", "Cd", "Cd", "Cd", "Cd", "Cd", "Cd", "Cd", "Cd", "Cd", "Cd", "Cd", "Cd", "Cd", "Cd", "Cd", "Cd", "Cd", "Cd", "Cd", "Cd", "Cd", "Cd", "Cd", "Cd", "Cd", "Cd"], "positions_angstrom": [[-6.254, -12.637, 5.5], [-4.69, -9.929, 5.5], [-6.254, -7.221, 5.5], [-1.564, -9.929, 5.5], [-3.127, -7.221, 5.5], [-4.69, -4.513, 5.5], [-0.0, -7.221, 5.5], [-1.564, -4.513, 5.5], [-3.127, -12.637, 5.5], [-7.817, -9.929, 5.5], [-0.0, -1.805, 5.5], [-7.817, -15.345, 5.5], [-7.817, -13.54, 6.696], [-6.254, -10.832, 6.696], [-7.817, -8.124, 6.696], [-3.127, -10.832, 6.696], [-4.69, -8.124, 6.696], [-6.254, -5.416, 6.696], [-1.563, -8.124, 6.696], [-3.127, -5.416, 6.696], [-4.69, -13.54, 6.696], [-9.381, -10.832, 6.696], [-1.563, -2.708, 6.696], [-9.381, -16.248, 6.696], [-7.817, -11.735, 7.938], [-6.254, -9.027, 7.938], [-7.817, -6.319, 7.938], [-3.127, -9.027, 7.938], [-4.69, -6.319, 7.938], [-6.254, -3.611, 7.938], [-1.564, -6.319, 7.938], [-3.127, -3.611, 7.938], [-4.69, -11.735, 7.938], [0.0, -3.611, 7.938], [-1.564, -0.903, 7.938], [0.0, -9.027, 7.938], [-6.256, -12.635, 10.456], [-4.686, -9.921, 10.458], [-6.251, -7.225, 10.46], [-1.56, -9.91, 10.446], [-3.116, -7.205, 10.465], [-4.686, -4.521, 10.464], [0.01, -7.205, 10.46], [-1.575, -4.502, 10.464], [-3.137, -1.795, 10.457], [-7.819, -9.917, 10.46], [-0.012, -1.798, 10.445], [-7.81, -4.514, 10.445], [-7.8, -13.528, 11.692], [-6.251, -10.821, 11.663], [-7.823, -8.127, 11.691], [-3.139, -10.813, 11.69], [-4.68, -8.147, 11.68], [-6.243, -5.444, 11.7], [-1.539, -8.09, 11.703], [-3.125, -5.411, 11.738], [-4.72, -2.696, 11.677], [-9.357, -10.801, 11.686], [-1.6, -2.69, 11.699], [-9.383, -5.406, 11.671], [-7.79, -11.702, 12.918], [-6.245, -9.034, 12.92], [-7.838, -6.324, 12.889], [-3.084, -9.005, 12.899], [-4.682, -6.388, 12.92], [-6.26, -3.65, 12.897], [-1.501, -6.267, 12.918], [-3.197, -3.579, 12.916], [-4.718, -11.729, 12.907], [-9.417, -8.982, 12.895], [-1.573, -0.868, 12.889], [-9.353, -14.438, 12.889], [-9.538, -17.952, 15.347], [-11.381, -20.305, 15.432], [-11.874, -23.146, 15.48], [-10.825, -26.025, 15.343], [-14.128, -21.316, 15.423], [-13.692, -25.128, 15.47], [-12.508, -28.366, 15.354], [-16.057, -23.626, 15.36], [-15.554, -27.014, 15.375], [-15.088, -29.616, 15.461], [-18.1, -26.261, 15.45], [-18.36, -29.099, 15.353], [-17.18, -20.895, 15.346], [-11.038, -27.486, 17.974], [-13.198, -18.697, 18.035], [-12.495, -21.547, 18.073], [-11.825, -24.574, 18.082], [-15.433, -20.637, 18.048], [-14.618, -23.569, 18.022], [-13.932, -26.655, 18.055], [-17.496, -22.763, 17.979], [-16.73, -25.667, 18.046], [-16.204, -28.593, 18.051], [-10.228, -19.493, 18.064], [-9.68, -22.402, 18.013], [-18.347, -30.721, 17.979], [-9.85, -17.802, 20.691], [-12.015, -19.885, 20.691], [-11.293, -22.801, 20.691], [-10.572, -25.718, 20.691], [-14.18, -21.968, 20.691], [-13.458, -24.884, 20.691], [-12.736, -27.801, 20.691], [-16.344, -24.051, 20.691], [-15.623, -26.968, 20.691], [-14.901, -29.884, 20.691], [-18.509, -26.134, 20.691], [-17.788, -29.051, 20.691], [-17.066, -21.135, 20.691], [-11.052, -27.384, 23.477], [-13.217, -18.635, 23.477], [-12.496, -21.552, 23.477], [-11.774, -24.468, 23.477], [-15.382, -20.718, 23.477], [-14.66, -23.635, 23.477], [-13.939, -26.551, 23.477], [-17.547, -22.801, 23.477], [-16.825, -25.718, 23.477], [-16.104, -28.634, 23.477], [-10.331, -19.468, 23.477], [-9.609, -22.385, 23.477], [-18.268, -30.717, 23.477]]}, "work_of_adhesion_is_capped": "The calculated work to part is larger than the metal's own work of cohesion, so the work of adhesion is the latter. The work to part is the interface's, and a margin of under about 0.1 J/m² doesn't settle which would break first.", "run_times": ["search of a film's placings with PET-MAD (124 atoms): 51 s on 16 vCPUs (Intel Xeon).", "r²SCAN+rVV10 relaxation of a slab, 5 runs (52 to 124 atoms): 105 to 720 s each on 16 vCPUs (AMD EPYC, Intel Xeon)."]}